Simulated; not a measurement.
{"formula": "Ag2MgGeS4", "space_group": "Pmn2_1", "property": "orbital make-up of the electronic states", "method": {"name": "r²SCAN, with Löwdin's projections of the states", "program": "our DFT code", "known_error": "In our tests on 61 crystals, our DFT code and VASP agreed within 0.05 eV on a centre and 1 point on a share nine times in ten, but another choice of orbitals often changes a share by 10 to 60% of itself, and typically moves a centre by 0.1 eV, or by 0.3 for an early metal's d and 0.7 for a metal's p."}, "notes": ["Our DFT code projects the states on free atoms' orbitals, made orthogonal by Löwdin's method, and our own script averages over energy, so counts and shares are approximate.", "A shell's centre is the mean energy of the middle 80% of its filled states, over all its element's atoms, and its marks are the means around their 10% and 90% points. Its count includes its share of the bonds, so a formally empty shell has one too.", "Energies are from the valence-band top, and states are counted down to −12 eV, or −17 for Ge 4s, Ge 4p and S 3p. A shell may have gaps between its marks, so its centre is a mean and needn't be a level. Weight in a distant band can pull a mark far out, and the centre too.", "The shares of the highest filled and the lowest empty state are means over any states that are degenerate with them. Those within 0.3 eV can differ, since a flatter band nearby can outweigh that state.", "The remaining notes are on the crystal's structure and ground state.", "r²SCAN puts Cu's and Ag's filled d levels too high, so such a compound's gap is typically 0.6 to 1.1 eV too narrow, and can close."], "caution": "Some of these results are doubtful; see the notes after them.", "values": {"filled_shells": {"Ag 4d": {"electrons_per_atom": 9.8, "centre_eV": -2.99, "lower_mark_eV": -4.3, "upper_mark_eV": -1.1}, "Ge 4s": {"electrons_per_atom": 1.2, "centre_eV": -10.56, "lower_mark_eV": -14.4, "upper_mark_eV": -7.1}, "Ge 4p": {"electrons_per_atom": 2.2, "centre_eV": null, "lower_mark_eV": null, "upper_mark_eV": -2.5}, "S 3p": {"electrons_per_atom": 4.9, "centre_eV": -3.04, "lower_mark_eV": -5.4, "upper_mark_eV": -0.7}}, "shares_within_0.3_eV_of_the_valence_band_top_percent": {"S 3p": 70, "Ag 4d": 27, "the rest": 2}, "shares_within_0.3_eV_of_the_conduction_band_bottom_percent": {"S 3p": 23, "Ge 4s": 19, "Ag 4d": 1, "Ge 4p": 1, "the rest": 57}, "shares_of_the_highest_filled_state_percent": {"S 3p": 72, "Ag 4d": 26, "the rest": 1}, "shares_of_the_lowest_empty_state_percent": {"Ge 4s": 18, "S 3p": 15, "Ag 4d": 1, "the rest": 66}}, "structure": {"cell": {"a": 7.688, "b": 7.071, "c": 6.581}, "sites": [["Ag", "4b", 0.2413, 0.174, 0], ["Mg", "2a", 0, 0.3541, 0.4787], ["Ge", "2a", 0, 0.6713, 0.9849], ["S", "2a", 0, 0.3826, 0.8527], ["S", "2a", 0, 0.6659, 0.3224], ["S", "4b", 0.2366, 0.8291, 0.8824]], "relaxed_in": "r²SCAN", "starting_structure": "a calculated one from the Alexandria database"}, "ground_state": {"method": "r²SCAN", "program": "our DFT code", "energy_above_hull_meV_per_atom": 8, "magnetic_order": "none"}, "notes_on_the_results": {"notes": ["Part of Ge 4p lies far down, among the s bands, which pull its lower mark down to −13.0 eV, and can pull its centre too, which comes out at −6.87 eV, so neither is given as a value.", "The rest of the states lies in shells that aren't named, such as most elements' outer s, or in no orbital, as between the atoms. At the conduction-band bottom it is so large that the named shells are a poor description. Most metals' empty p shells aren't projected on, so their neighbours' counts and shares take in part of that weight."]}, "run_times": {"this_property": ["Our DFT code, r²SCAN single point with density of states (16 atoms, 4×4×4 k-mesh, 576-point k-mesh for the density of states): 53 s on 16 vCPUs (AMD EPYC)."]}}